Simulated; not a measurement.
{"formula": "Ba6PdSb2", "space_group": "P-62m", "property": "Bader charges", "method": {"name": "r²SCAN+rVV10, with Bader's analysis of the density", "program": "our DFT code", "known_error": "In our tests on over 100 crystals, our DFT code's and VASP's mean charges of an element differed by 0.01 e in the median, and by about 0.3 e at most, in perchlorates, where our DFT code's match a calculation with all the electrons."}, "notes": ["Sites are numbered by element in the order of the structure's list, and are given only where an element's atoms differ by 0.05 e or more.", "A Bader charge is not an oxidation state: in a salt it's usually smaller, and in an alloy it also counts how the atoms share the space.", "Our own script averages the atoms' charges, and gives any maximum of the density on a bond between two like atoms of a non-metal or metalloid to those atoms.", "Electrons between the atoms, as in an electride, count as an atom's unless the density has a maximum there.", "The values leave out spin–orbit coupling."], "caution": "The crystal's structure or ground state is in some doubt; see the notes after the results.", "structure": {"cell": {"a": 9.108, "c": 4.974}, "sites": [["Ba", "3f", 0.4249, 0, 0], ["Ba", "3g", 0.7546, 0, 0.5], ["Pd", "1a", 0, 0, 0], ["Sb", "2d", "1/3", "2/3", 0.5]], "relaxed_in": "r²SCAN+rVV10", "starting_structure": "a calculated one from the Alexandria database"}, "values": {"mean_charges_e": {"Ba": 1.0, "Pd": -2.15, "Sb": -1.92}, "charges_of_unlike_sites_e": {"Ba1": 1.07, "Ba2": 0.93}, "mean_basin_volumes_Å3": {"Ba": 33.6, "Pd": 48.4, "Sb": 53.8}}, "ground_state": {"method": "r²SCAN+rVV10", "program": "our DFT code", "energy_above_hull_meV_per_atom": 79, "magnetic_order": "ferromagnetic", "kind_of_order_is_decided_in_this_method": false}, "notes_on_the_results": {"notes": ["The remaining notes are on the crystal's structure and ground state.", "The magnetic order is undecided, since the lowest states are too close to rank with confidence. DFT often gives a metal weak moments that the real one lacks, so this one's may not be real."]}, "run_times": {"this_property": ["Our DFT code, r²SCAN+rVV10 single point with Bader charges (9 atoms, 360 k-points, spin-polarised): 4.7 min on 16 vCPUs (Intel Xeon)."]}}